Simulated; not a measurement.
{"property": "hyperfine couplings of a paramagnetic defect, as ESR and ENDOR would see them", "host": "rutile SnO₂", "formula": "SnO2", "defect": "Ta on a site of Sn next to a vacancy of Sn", "symbol": "Ta_Sn–v_Sn", "charge": -2, "spin_S": "1/2", "method": "Every coupling is calculated by DFT, and not measured, in the plane-wave PAW program VASP 6.6.1 (a patched build), with the tensors as in Szász, Hornos, Marsman and Gali (Phys. Rev. B 88, 075202). Each is under its method's name: the screened hybrid HSE06; DD-PBE0, an unscreened hybrid with a share of 1/ε∞ = 0.243 of exact exchange (with ε∞ from r²SCAN in our DFT code); the meta-GGA r²SCAN; or the GGA PBEsol. With less exact exchange a trapped carrier tends to spread further. The cell has 120 sites, on r²SCAN's lattice from our DFT code, with the Γ point alone, a cutoff of 400 eV and the PAW files O, Sn_d_GW and Ta_sv_GW. The starting structure and the spin came from an earlier search over sites, shapes and spins, in r²SCAN and HSE06 in our DFT code. HSE06 relaxed it at that spin, aiming at forces under 0.05 eV/Å. Each method was then made self-consistent at that one structure and spin, from HSE06's orbitals. The contact term includes VASP's perturbative term for the core's polarisation at O, which VASP finds with a GGA's potential in every method. It leaves out the frozen core's polarisation at Sn and Ta. No quadrupole coupling is given for Ta, as the field gradient there depends too much on the PAW file or on spin–orbit coupling. The calculation is scalar-relativistic, with no spin–orbit coupling, and so has no g shift and no orbital term. It has no vibrations either. Nuclear spins, moments and abundances are from EasySpin's table, after Stone (IAEA INDC(NDS)-0658 and 0650).", "lab_check": "For nuclei other than transition-metal guests' own, the method passed its check against 73 measured couplings of 45 centres: HSE06's median error in a coupling's size was 7%, with 65 within 30%. DD-PBE0's was 7%, r²SCAN's 10% and PBEsol's 19%. HSE06's median error in 16 measured quadrupole couplings' sizes was 8%, and 58 of 71 centres had the point group of their source's model. Signs weren't checked, and many of the measured values were read from abstracts or from others' tables. Another 8 measured centres have no finished calculation.", "known_error": "In tests in HSE06 on a few centres, the largest coupling of the atom with the most spin changed by up to 7% in a cell twice as large (5 centres, in SiC, AlN, Si₃N₄ and HfO₂), by up to 3% with a higher cutoff and finer grids (9 centres), and by under 1% when relaxed further (10). In the first two of those tests, weaker couplings changed by up to 11% and 6%. All of those were at the Γ point. For five more centres in smaller cells of InGaZnO₄, In₂O₃ and ZnO, three of them at a mean-value point, the higher cutoff and finer grids changed none by over 4%. In narrower gaps the spin reaches further, and the errors are larger: for Se⁺ in Si, in PBEsol, 512 sites on a mesh changed the nearest Si's coupling by about 20%, and a weaker one by over a factor of two. Each PAW file was tested on a few small radicals or free ions, against all-electron X2C in PySCF in the same functional, with the coupling's operator by our own code. Each isotope below has VASP's error in a for the worst test with s-like spin, and for the worst with pure p or d spin, whose a comes from polarisation alone, where there was such a test. Those errors are percentages of the all-electron HSE06 value, and a positive one lies on the side away from zero. With p or d spin, much of r²SCAN's and PBEsol's difference from HSE06 in a is this error in the core's treatment, so b and the atoms' spins compare the functionals more fairly. The field gradients weren't tested in that way. Quadrupole couplings of B, Zn, Ga, Ge and In may be somewhat off. Searching 61 defects again, with three times the random moves, found a lower state at 7 of their 183 stable charges (4%).", "definitions": "Couplings are for H = S·A·I, with the state's whole spin S, and include the sign of the isotope's magnetic moment. The isotropic part a is the contact term. The axial part b is half of the dipolar principal value of largest size, so an axial tensor has a + 2b along its axis and a − b across it. At g = 2, 28.0 MHz splits a line by 1 mT. Vzz is the electric field gradient's principal value of largest size, and η is |Vxx − Vyy|/|Vzz|. In the methods other than HSE06, b and Vzz are from the principal values whose axes lie nearest to HSE06's. An atom's spin is the net spin, in electrons, of all the space that is nearer to it than to any other atom, so a vacancy's is shared among its neighbours. The parts by angular momentum are those within its PAW sphere, which misses much of a diffuse orbital and can take in some of a neighbour's. Places are in Å from the defect's middle. They and the axes are in the Cartesian frame of the primitive cell below. A small v is a vacancy.", "notes": ["No a is given in r²SCAN for Ta. In the other methods it may be well off too, through the PAW file. "], "structure_in_HSE06": {"in_words": "One Ta lies on a 6-fold site of Sn, with 6 O at 1.82 to 2.15 Å. A 6-fold site of Sn is empty, 3.03 Å from the Ta.", "atoms_as_element_x_y_z_spin": ["Ta 0.00 0.00 -1.52 0.00", "O 1.00 -0.99 -0.36 0.00", "O -0.99 1.00 -0.35 0.00", "O -1.44 -1.43 -1.69 0.00", "O 1.44 1.44 -1.68 0.00", "O 1.47 1.54 1.52 0.01", "O -1.51 -1.51 1.50 0.00", "O 0.91 -0.90 -3.24 0.00", "O -0.90 0.91 -3.24 0.00", "O 0.99 -0.97 3.25 0.01", "O -1.14 0.85 3.31 0.92"]}, "spin_on_all_atoms_by_element": {"HSE06": {"O": 1.01, "Sn": -0.01, "Ta": 0.0}, "DD-PBE0": {"O": 1.01, "Sn": -0.01, "Ta": 0.0}, "r²SCAN": {"O": 1.02, "Sn": -0.02, "Ta": 0.0}, "PBEsol": {"O": 1.02, "Sn": -0.02, "Ta": 0.0}}, "isotopes": {"¹⁸¹Ta": {"I": "7/2", "γ/2π_MHz/T": 5.163, "Q_barn": 3.17, "natural_abundance_percent": 99.988, "tests_on_radicals": {"with pure d spin": {"all_electron_a_in_HSE06_MHz": -978, "VASP's_error_percent": {"HSE06": 28, "r²SCAN": 41, "PBEsol": 19}}}}, "¹⁷O": {"I": "5/2", "γ/2π_MHz/T": -5.774, "Q_barn": -0.0256, "natural_abundance_percent": 0.038, "tests_on_radicals": {"with s-like spin": {"all_electron_a_in_HSE06_MHz": -275, "VASP's_error_percent": {"HSE06": 3, "r²SCAN": 15, "PBEsol": 6}}, "with pure p spin": {"all_electron_a_in_HSE06_MHz": -58.8, "VASP's_error_percent": {"HSE06": 5, "r²SCAN": 69, "PBEsol": 19}}, "VASP's_error_in_b_in_HSE06_percent": 2}}, "¹¹⁹Sn": {"I": "1/2", "γ/2π_MHz/T": -15.966, "natural_abundance_percent": 8.59, "tests_on_radicals": {"with s-like spin": {"all_electron_a_in_HSE06_MHz": -4108, "VASP's_error_percent": {"HSE06": -2, "r²SCAN": -3, "PBEsol": 4}}, "with pure p spin": {"all_electron_a_in_HSE06_MHz": -1134, "VASP's_error_percent": {"HSE06": -9, "r²SCAN": -22, "PBEsol": 8}}, "VASP's_error_in_b_in_HSE06_percent": 0}}}, "about_the_shells": "No symmetry was imposed on the runs. The approximate point group has those of the crystal's operations that keep the nearby atoms within 0.07 Å (0.2 Å in a flexible network, if its bonds match), and the main spins and their couplings within 15%, in HSE06 or on a mesh if one was run. Spins and tensors are averaged over it, since the supercell and its k-point often have less symmetry than the defect. Where they split like nuclei by more than that, the group found is too low. A shell is the nuclei of one element that lie about as far from the defect's middle and whose principal values match within about 5% of the largest, by symmetry or by chance. Its values are their mean, and its place, neighbours and axis are those of one of them. Only the defect's own atoms, those with the most spin and the most strongly coupled are given, and none that lies nearly as close to the defect's image in the next cell. The values are for one frozen structure, whose spin can be gathered on fewer atoms than ESR finds. A real centre that hops or tunnels between like distortions shows their average, and one on another of the host's sites may differ.", "approximate_point_group": "C1", "shells": [{"nucleus": "¹⁸¹Ta", "count": 1, "role": "the defect's own", "place_Å": "0.00 0.00 -1.52", "from_the_nearest_atom_with_the_most_spin_Å": 5.03, "neighbours": "6 O at 1.82 to 2.15 Å", "spin_on_each_atom": {"HSE06": 0.0, "DD-PBE0": 0.0, "r²SCAN": 0.0, "PBEsol": 0.0}, "isotropic_a_MHz": {"HSE06": -0.04, "DD-PBE0": -0.16, "PBEsol": -0.33}, "axial_b_MHz": {"HSE06": 0.07, "DD-PBE0": 0.08, "r²SCAN": 0.08, "PBEsol": 0.07}, "principal_values_in_HSE06_MHz": [-0.13, 0.11, -0.1], "axis_of_b_in_HSE06": "-0.18 0.18 0.97"}, {"nucleus": "¹⁷O", "count": 1, "role": "the one with the most spin in HSE06", "place_Å": "-1.14 0.85 3.31", "neighbours": "2 Sn at 2.07 to 2.10 Å", "spin_on_each_atom": {"HSE06": 0.915, "DD-PBE0": 0.913, "r²SCAN": 0.845, "PBEsol": 0.666}, "spin_in_its_sphere_in_HSE06": {"s": 0.013, "p": 0.724}, "isotropic_a_MHz": {"HSE06": -50.0, "DD-PBE0": -49.8, "r²SCAN": -100, "PBEsol": -23.0}, "core's_part_of_a_in_HSE06_MHz": 114, "axial_b_MHz": {"HSE06": -134, "DD-PBE0": -134, "r²SCAN": -125, "PBEsol": -96.1}, "principal_values_in_HSE06_MHz": [-317, 85.7, 81.6], "axis_of_b_in_HSE06": "0.73 0.21 -0.66", "quadrupole_coupling_eQVzz/h_MHz": {"HSE06": -14.3, "DD-PBE0": -14.3, "r²SCAN": -12.9, "PBEsol": -8.53}, "η_in_HSE06": 0.69}, {"nucleus": "¹¹⁹Sn", "count": 1, "place_Å": "-2.43 2.46 3.10", "from_the_nearest_atom_with_the_most_spin_Å": 2.07, "neighbours": "6 O at 2.02 to 2.08 Å", "spin_on_each_atom": {"HSE06": -0.007, "DD-PBE0": -0.007, "r²SCAN": -0.007, "PBEsol": -0.006}, "spin_in_its_sphere_in_HSE06": {"s": -0.006, "p": -0.008, "f": 0.003}, "isotropic_a_MHz": {"HSE06": 241, "DD-PBE0": 240, "r²SCAN": 256, "PBEsol": 252}, "axial_b_MHz": {"HSE06": 5.45, "DD-PBE0": 5.33, "r²SCAN": 5.53, "PBEsol": 3.84}, "principal_values_in_HSE06_MHz": [251, 239, 231], "axis_of_b_in_HSE06": "-0.60 0.77 -0.20"}, {"nucleus": "¹¹⁹Sn", "count": 1, "place_Å": "0.10 -0.09 4.72", "from_the_nearest_atom_with_the_most_spin_Å": 2.1, "neighbours": "6 O at 1.93 to 2.12 Å", "spin_on_each_atom": {"HSE06": -0.005, "DD-PBE0": -0.005, "r²SCAN": -0.006, "PBEsol": -0.006}, "spin_in_its_sphere_in_HSE06": {"s": -0.004, "p": -0.007, "d": -0.001, "f": 0.002}, "isotropic_a_MHz": {"HSE06": 153, "DD-PBE0": 152, "r²SCAN": 173, "PBEsol": 222}, "axial_b_MHz": {"HSE06": 6.16, "DD-PBE0": 6.05, "r²SCAN": 6.1, "PBEsol": 4.7}, "principal_values_in_HSE06_MHz": [165, 147, 146], "axis_of_b_in_HSE06": "0.61 -0.58 0.54"}, {"nucleus": "¹⁷O", "count": 1, "place_Å": "-3.29 1.45 4.70", "from_the_nearest_atom_with_the_most_spin_Å": 2.63, "neighbours": "3 Sn at 2.07 to 2.08 Å", "spin_on_each_atom": {"HSE06": 0.059, "DD-PBE0": 0.06, "r²SCAN": 0.081, "PBEsol": 0.104}, "spin_in_its_sphere_in_HSE06": {"s": 0.002, "p": 0.055}, "isotropic_a_MHz": {"HSE06": -12.6, "DD-PBE0": -12.4, "r²SCAN": -15.8, "PBEsol": -8.18}, "core's_part_of_a_in_HSE06_MHz": 9.11, "axial_b_MHz": {"HSE06": -11.2, "DD-PBE0": -11.3, "r²SCAN": -14.5, "PBEsol": -16.9}, "principal_values_in_HSE06_MHz": [-35.0, -1.75, -1.05], "axis_of_b_in_HSE06": "0.79 -0.37 -0.49", "quadrupole_coupling_eQVzz/h_MHz": {"HSE06": 5.89, "DD-PBE0": 5.86, "r²SCAN": 5.3, "PBEsol": 4.99}, "η_in_HSE06": 0.1}, {"nucleus": "¹¹⁹Sn", "count": 1, "place_Å": "-2.34 2.36 6.31", "from_the_nearest_atom_with_the_most_spin_Å": 3.57, "neighbours": "6 O at 2.06 to 2.08 Å", "spin_on_each_atom": {"HSE06": -0.001, "DD-PBE0": -0.001, "r²SCAN": -0.001, "PBEsol": -0.001}, "spin_in_its_sphere_in_HSE06": {"s": -0.001, "p": -0.001}, "isotropic_a_MHz": {"HSE06": 22.7, "DD-PBE0": 23.0, "r²SCAN": 34.4, "PBEsol": 37.1}, "axial_b_MHz": {"HSE06": -0.83, "DD-PBE0": -0.83, "r²SCAN": -0.99, "PBEsol": -0.88}, "principal_values_in_HSE06_MHz": [24.1, 22.9, 21.0], "axis_of_b_in_HSE06": "-0.64 0.17 0.75"}, {"nucleus": "¹¹⁹Sn", "count": 1, "place_Å": "-4.77 0.00 4.71", "from_the_nearest_atom_with_the_most_spin_Å": 3.98, "neighbours": "6 O at 2.05 to 2.08 Å", "spin_on_each_atom": {"HSE06": 0.0, "DD-PBE0": 0.0, "r²SCAN": -0.001, "PBEsol": -0.001}, "isotropic_a_MHz": {"HSE06": 21.4, "DD-PBE0": 21.6, "r²SCAN": 33.1, "PBEsol": 34.4}, "axial_b_MHz": {"HSE06": -0.28, "DD-PBE0": -0.28, "r²SCAN": -0.33, "PBEsol": -0.28}, "principal_values_in_HSE06_MHz": [21.8, 21.6, 20.9], "axis_of_b_in_HSE06": "0.81 -0.24 -0.54"}, {"nucleus": "¹¹⁹Sn", "count": 1, "place_Å": "2.35 2.36 -0.03", "from_the_nearest_atom_with_the_most_spin_Å": 5.07, "neighbours": "6 O at 1.97 to 2.10 Å", "spin_on_each_atom": {"HSE06": 0.0, "DD-PBE0": 0.0, "r²SCAN": 0.0, "PBEsol": 0.0}, "isotropic_a_MHz": {"HSE06": 13.8, "DD-PBE0": 13.5, "r²SCAN": 28.5, "PBEsol": 47.5}, "axial_b_MHz": {"HSE06": -0.95, "DD-PBE0": -0.96, "r²SCAN": -1.24, "PBEsol": -0.74}, "principal_values_in_HSE06_MHz": [14.8, 14.7, 11.9], "axis_of_b_in_HSE06": "-0.45 -0.43 0.79"}], "agreement_between_methods": {"about": "Each is against HSE06. The overlap is 1 − Σ|s − s′|/Σ(|s| + |s′|) over all atoms, and is 1 where their spins are the same. The counts and the mean are over the shells above that have a principal value of 5 MHz or more in HSE06, and the mean is of the changes' sizes, in the principal value whose axis lies nearest to that of HSE06's largest. DD-PBE0 has nearly HSE06's share of exact exchange in this host, so their agreement is little test.", "DD-PBE0": {"overlap_of_the_atoms'_spins": 1.0, "shells_with_the_same_sign_of_a": "7 of 7", "same_strongest_shell": true, "mean_change_in_the_largest_principal_value_percent": 1}, "r²SCAN": {"overlap_of_the_atoms'_spins": 0.93, "shells_with_the_same_sign_of_a": "7 of 7", "same_strongest_shell": true, "mean_change_in_the_largest_principal_value_percent": 38}, "PBEsol": {"overlap_of_the_atoms'_spins": 0.76, "shells_with_the_same_sign_of_a": "7 of 7", "same_strongest_shell": false, "mean_change_in_the_largest_principal_value_percent": 63}}, "host_crystal": {"space_group": "P4_2/mnm", "primitive_cell_Å": ["0.0000 0.0000 3.2007", "4.7596 0.0000 0.0000", "0.0000 4.7596 0.0000"], "supercell_matrix": [[-2, 2, -1], [2, -1, -2], [-2, -2, 1]], "nearest_image_Å": 12.4}, "run_times": ["a rough start in PBEsol or PBEsol+U, an HSE06 relaxation, and the couplings in HSE06 and then in the three other methods, in VASP (119 atoms): 16,952 s on 16 vCPUs (AMD EPYC)."]}